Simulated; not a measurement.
{"series": "A free film of a compound in the phase polar orthorhombic (Pca2₁) with (011) faces, 8 layers of cations thick, at its crystal's own lattice, with 1 × (O added as a peroxide) on each face of the cell", "what_changes": "the compound", "about": "These values are gathered from the members' own records, and the series may have further members that aren't given here. A pair of members is compared in the methods that have both. The methods disagree on it if two put it in opposite orders, each by more than any stated margin, and it's otherwise too close to tell if one is within that margin. Signs are counted likewise. A percentage is null where the mean size is within the margin. Agreement between methods doesn't show that they're right.", "quantities": [{"quantity": "the film's energy over the compound's usual crystal, against free O2 at 0 K, in meV per cation", "methods_and_checks": ["Single points, in VASP unless another code is named, on r²SCAN+rVV10 structures that the learned potential PET-MAD searched, at 0 K with static nuclei. One-shot HSE06 is HSE06's energy and levels on r²SCAN+rVV10's orbitals, without self-consistency. It hasn't been checked against measurements. A search with twice the effort, from another seed, found a lower form, by over 0.02 J/m², in 3 of 34 films with an ending or moved ions that keep their phase. The largest gain was 0.09 J/m², or 8% of their mean surface energy. The records give the forms so found, but a film with no such start may have missed as much."], "members": [{"member": "HfO2", "note": "A film that we count as having left this phase is 0.34 J/m² lower in r²SCAN+rVV10. Its faces have over 11 μC/cm² of uncancelled charge. Any faces with which it leaves its phase are passed over, so its faces needn't be those that it has at other thicknesses. The bare film that its change counts from is only metastable, 0.36 J/m² over one that has left the phase, in r²SCAN+rVV10.", "r²SCAN+rVV10": 668.6, "r²SCAN": 622.2, "PBEsol": 566.4, "LDA": 583.0, "one-shot HSE06": 605.9, "HSE06": 603.8}, {"member": "ZrO2", "note": "It has left its phase, as it was cut. The bare film that its change counts from is only metastable, 0.37 J/m² over one that has left the phase, in r²SCAN+rVV10.", "r²SCAN+rVV10": 507.4, "r²SCAN": 457.0, "PBEsol": 407.3, "LDA": 430.0, "one-shot HSE06": 443.5, "HSE06": 441.2}, {"member": "Hf0.5Zr0.5O2", "note": "It has left its phase, as it was cut. The bare film that its change counts from is only metastable, 0.35 J/m² over one that has left the phase, in r²SCAN+rVV10.", "r²SCAN+rVV10": 532.3, "r²SCAN": 479.8, "PBEsol": 427.3, "LDA": 449.0, "one-shot HSE06": 460.7, "HSE06": 457.8}], "agreement": {"margin": 3.0, "all methods": {"on_each_member's_sign": {"agree": 3, "disagree": 0}, "on_each_pair's_order": {"agree": 3, "disagree": 0}}, "r²SCAN against r²SCAN+rVV10": {"on_each_member's_sign": {"agree": 3, "disagree": 0}, "on_each_pair's_order": {"agree": 3, "disagree": 0}, "mean_difference": -49.8, "mean_absolute_difference_as_percent_of_the_mean_size": 8.7, "mean_absolute_difference_in_changes_between_members_as_percent_of_their_mean_size": 3.8}, "PBEsol against r²SCAN+rVV10": {"on_each_member's_sign": {"agree": 3, "disagree": 0}, "on_each_pair's_order": {"agree": 3, "disagree": 0}, "mean_difference": -102.0, "mean_absolute_difference_as_percent_of_the_mean_size": 18.0, "mean_absolute_difference_in_changes_between_members_as_percent_of_their_mean_size": 3.0}, "LDA against r²SCAN+rVV10": {"on_each_member's_sign": {"agree": 3, "disagree": 0}, "on_each_pair's_order": {"agree": 3, "disagree": 0}, "mean_difference": -82.1, "mean_absolute_difference_as_percent_of_the_mean_size": 14.4, "mean_absolute_difference_in_changes_between_members_as_percent_of_their_mean_size": 5.1}, "one-shot HSE06 against r²SCAN+rVV10": {"on_each_member's_sign": {"agree": 3, "disagree": 0}, "on_each_pair's_order": {"agree": 3, "disagree": 0}, "mean_difference": -66.1, "mean_absolute_difference_as_percent_of_the_mean_size": 11.6, "mean_absolute_difference_in_changes_between_members_as_percent_of_their_mean_size": 5.5}, "HSE06 against r²SCAN+rVV10": {"on_each_member's_sign": {"agree": 3, "disagree": 0}, "on_each_pair's_order": {"agree": 3, "disagree": 0}, "mean_difference": -68.5, "mean_absolute_difference_as_percent_of_the_mean_size": 12.0, "mean_absolute_difference_in_changes_between_members_as_percent_of_their_mean_size": 6.0}}}, {"quantity": "the film's gap, in eV", "methods_and_checks": ["Single points, in VASP unless another code is named, on r²SCAN+rVV10 structures that the learned potential PET-MAD searched, at 0 K with static nuclei. One-shot HSE06 is HSE06's energy and levels on r²SCAN+rVV10's orbitals, without self-consistency. The crystals' ionisation energies in HSE06, one-shot or self-consistent, against 9 from photoemission on oxides and GaN: 7% off on average (our mark is 10%), and 3 are too large in size; the changes between them are 71% off (mark 50%), and 24 of 27 go the right way. This missed our marks. A search with twice the effort, from another seed, found a lower form, by over 0.02 J/m², in 3 of 34 films with an ending or moved ions that keep their phase. The largest gain was 0.09 J/m², or 8% of their mean surface energy. The records give the forms so found, but a film with no such start may have missed as much. One-shot gaps are wider than self-consistent ones by 10% in TiO2, 32% in CeO2, and within 5% of them in our other compounds that had both."], "members": [{"member": "HfO2", "note": "A film that we count as having left this phase is 0.34 J/m² lower in r²SCAN+rVV10. Its faces have over 11 μC/cm² of uncancelled charge. Any faces with which it leaves its phase are passed over, so its faces needn't be those that it has at other thicknesses. The bare film that its change counts from is only metastable, 0.36 J/m² over one that has left the phase, in r²SCAN+rVV10.", "r²SCAN+rVV10": 3.25, "one-shot HSE06": 4.54, "HSE06": 4.32}, {"member": "ZrO2", "note": "It has left its phase, as it was cut. The bare film that its change counts from is only metastable, 0.37 J/m² over one that has left the phase, in r²SCAN+rVV10.", "r²SCAN+rVV10": 3.97, "one-shot HSE06": 5.35, "HSE06": 5.25}, {"member": "Hf0.5Zr0.5O2", "note": "It has left its phase, as it was cut. The bare film that its change counts from is only metastable, 0.35 J/m² over one that has left the phase, in r²SCAN+rVV10.", "r²SCAN+rVV10": 4.16, "one-shot HSE06": 5.57, "HSE06": 5.46}], "agreement": {"margin": 0.05, "all methods": {"on_each_member's_sign": {"agree": 3, "disagree": 0}, "on_each_pair's_order": {"agree": 3, "disagree": 0}}, "one-shot HSE06 against r²SCAN+rVV10": {"on_each_member's_sign": {"agree": 3, "disagree": 0}, "on_each_pair's_order": {"agree": 3, "disagree": 0}, "mean_difference": 1.36, "mean_absolute_difference_as_percent_of_the_mean_size": 35.9, "mean_absolute_difference_in_changes_between_members_as_percent_of_their_mean_size": 13.2}, "HSE06 against r²SCAN+rVV10": {"on_each_member's_sign": {"agree": 3, "disagree": 0}, "on_each_pair's_order": {"agree": 3, "disagree": 0}, "mean_difference": 1.22, "mean_absolute_difference_as_percent_of_the_mean_size": 32.1, "mean_absolute_difference_in_changes_between_members_as_percent_of_their_mean_size": 25.3}}}, {"quantity": "the energy of the change from the bare film, against free O2 at 0 K, in eV for each (O added as a peroxide)", "methods_and_checks": ["Single points, in VASP unless another code is named, on r²SCAN+rVV10 structures that the learned potential PET-MAD searched, at 0 K with static nuclei. One-shot HSE06 is HSE06's energy and levels on r²SCAN+rVV10's orbitals, without self-consistency. It hasn't been checked against measurements. A search with twice the effort, from another seed, found a lower form, by over 0.02 J/m², in 3 of 34 films with an ending or moved ions that keep their phase. The largest gain was 0.09 J/m², or 8% of their mean surface energy. The records give the forms so found, but a film with no such start may have missed as much."], "members": [{"member": "HfO2", "note": "A film that we count as having left this phase is 0.34 J/m² lower in r²SCAN+rVV10. Its faces have over 11 μC/cm² of uncancelled charge. Any faces with which it leaves its phase are passed over, so its faces needn't be those that it has at other thicknesses. The bare film that its change counts from is only metastable, 0.36 J/m² over one that has left the phase, in r²SCAN+rVV10.", "r²SCAN+rVV10": -0.007, "r²SCAN": 0.108, "PBEsol": -0.012, "LDA": -0.313, "one-shot HSE06": 0.261, "HSE06": 0.256}, {"member": "ZrO2", "note": "It has left its phase, as it was cut. The bare film that its change counts from is only metastable, 0.37 J/m² over one that has left the phase, in r²SCAN+rVV10.", "r²SCAN+rVV10": -0.793, "r²SCAN": -0.734, "PBEsol": -0.875, "LDA": -1.136, "one-shot HSE06": -0.652, "HSE06": -0.668}, {"member": "Hf0.5Zr0.5O2", "note": "It has left its phase, as it was cut. The bare film that its change counts from is only metastable, 0.35 J/m² over one that has left the phase, in r²SCAN+rVV10.", "r²SCAN+rVV10": -0.811, "r²SCAN": -0.757, "PBEsol": -0.889, "LDA": -1.148, "one-shot HSE06": -0.67, "HSE06": -0.686}], "agreement": {"margin": 0.03, "all methods": {"on_each_member's_sign": {"agree": 2, "disagree": 1}, "on_each_pair's_order": {"agree": 2, "disagree": 0, "too_close_to_tell": 1}}, "r²SCAN against r²SCAN+rVV10": {"on_each_member's_sign": {"agree": 2, "disagree": 0, "too_close_to_tell": 1}, "on_each_pair's_order": {"agree": 2, "disagree": 0, "too_close_to_tell": 1}, "mean_difference": 0.076, "mean_absolute_difference_as_percent_of_the_mean_size": 14.2, "mean_absolute_difference_in_changes_between_members_as_percent_of_their_mean_size": 7.6}, "PBEsol against r²SCAN+rVV10": {"on_each_member's_sign": {"agree": 2, "disagree": 0, "too_close_to_tell": 1}, "on_each_pair's_order": {"agree": 2, "disagree": 0, "too_close_to_tell": 1}, "mean_difference": -0.055, "mean_absolute_difference_as_percent_of_the_mean_size": 10.2, "mean_absolute_difference_in_changes_between_members_as_percent_of_their_mean_size": 9.6}, "LDA against r²SCAN+rVV10": {"on_each_member's_sign": {"agree": 2, "disagree": 0, "too_close_to_tell": 1}, "on_each_pair's_order": {"agree": 2, "disagree": 0, "too_close_to_tell": 1}, "mean_difference": -0.329, "mean_absolute_difference_as_percent_of_the_mean_size": 61.2, "mean_absolute_difference_in_changes_between_members_as_percent_of_their_mean_size": 4.6}, "one-shot HSE06 against r²SCAN+rVV10": {"on_each_member's_sign": {"agree": 2, "disagree": 0, "too_close_to_tell": 1}, "on_each_pair's_order": {"agree": 2, "disagree": 0, "too_close_to_tell": 1}, "mean_difference": 0.183, "mean_absolute_difference_as_percent_of_the_mean_size": 34.1, "mean_absolute_difference_in_changes_between_members_as_percent_of_their_mean_size": 15.8}, "HSE06 against r²SCAN+rVV10": {"on_each_member's_sign": {"agree": 2, "disagree": 0, "too_close_to_tell": 1}, "on_each_pair's_order": {"agree": 2, "disagree": 0, "too_close_to_tell": 1}, "mean_difference": 0.171, "mean_absolute_difference_as_percent_of_the_mean_size": 31.8, "mean_absolute_difference_in_changes_between_members_as_percent_of_their_mean_size": 17.2}}}, {"quantity": "the vacuum's level beside the polarisation's negative face, over that beside its positive one, in eV", "methods_and_checks": ["Single points, in VASP unless another code is named, on r²SCAN+rVV10 structures that the learned potential PET-MAD searched, at 0 K with static nuclei. One-shot HSE06 is HSE06's energy and levels on r²SCAN+rVV10's orbitals, without self-consistency. It hasn't been checked against measurements. A search with twice the effort, from another seed, found a lower form, by over 0.02 J/m², in 3 of 34 films with an ending or moved ions that keep their phase. The largest gain was 0.09 J/m², or 8% of their mean surface energy. The records give the forms so found, but a film with no such start may have missed as much."], "members": [{"member": "HfO2", "note": "A film that we count as having left this phase is 0.34 J/m² lower in r²SCAN+rVV10. Its faces have over 11 μC/cm² of uncancelled charge. Any faces with which it leaves its phase are passed over, so its faces needn't be those that it has at other thicknesses. The bare film that its change counts from is only metastable, 0.36 J/m² over one that has left the phase, in r²SCAN+rVV10.", "r²SCAN+rVV10": 1.19, "r²SCAN": 1.19, "PBEsol": 1.07, "LDA": 1.07}, {"member": "ZrO2", "note": "It has left its phase, as it was cut. The bare film that its change counts from is only metastable, 0.37 J/m² over one that has left the phase, in r²SCAN+rVV10.", "r²SCAN+rVV10": 0.01, "r²SCAN": 0.01, "PBEsol": 0.01, "LDA": 0.01}, {"member": "Hf0.5Zr0.5O2", "note": "It has left its phase, as it was cut. The bare film that its change counts from is only metastable, 0.35 J/m² over one that has left the phase, in r²SCAN+rVV10.", "r²SCAN+rVV10": -0.01, "r²SCAN": -0.01, "PBEsol": -0.01, "LDA": -0.01}], "agreement": {"margin": 0.05, "all methods": {"on_each_member's_sign": {"agree": 1, "disagree": 0, "too_close_to_tell": 2}, "on_each_pair's_order": {"agree": 2, "disagree": 0, "too_close_to_tell": 1}}, "r²SCAN against r²SCAN+rVV10": {"on_each_member's_sign": {"agree": 1, "disagree": 0, "too_close_to_tell": 2}, "on_each_pair's_order": {"agree": 2, "disagree": 0, "too_close_to_tell": 1}, "mean_difference": 0.0, "mean_absolute_difference_as_percent_of_the_mean_size": 0.0, "mean_absolute_difference_in_changes_between_members_as_percent_of_their_mean_size": 0.0}, "PBEsol against r²SCAN+rVV10": {"on_each_member's_sign": {"agree": 1, "disagree": 0, "too_close_to_tell": 2}, "on_each_pair's_order": {"agree": 2, "disagree": 0, "too_close_to_tell": 1}, "mean_difference": -0.04, "mean_absolute_difference_as_percent_of_the_mean_size": 9.9, "mean_absolute_difference_in_changes_between_members_as_percent_of_their_mean_size": 10.0}, "LDA against r²SCAN+rVV10": {"on_each_member's_sign": {"agree": 1, "disagree": 0, "too_close_to_tell": 2}, "on_each_pair's_order": {"agree": 2, "disagree": 0, "too_close_to_tell": 1}, "mean_difference": -0.04, "mean_absolute_difference_as_percent_of_the_mean_size": 9.9, "mean_absolute_difference_in_changes_between_members_as_percent_of_their_mean_size": 10.0}}}]}